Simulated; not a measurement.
{"formula": "MgInF3", "space_group": "C2/m", "property": "refractive index and optical absorption", "method": {"name": "r²SCAN+rVV10 by independent particles, moved to HSE06's gap, without excitons, local fields, phonons or spin–orbit coupling", "program": "dft", "known_error": "In our tests on 54 crystals with direct gaps over 1.2 eV, it missed the refractive index measured below the gap by 3% on average, while Abbe numbers were about a quarter too high, and absorption near the edge was often only half the measured."}, "notes": ["Local fields would lower the index and the absorption most for light polarised perpendicular to its layers. In our tests on four layered semiconductors, that index less the one within the layers was 0.2 to 0.6 too high, so a large birefringence may be half the real one, and a small one many times too small or of the wrong sign.", "The onsets share the error of HSE06's gap. In our tests on 31 oxides and halides of Zn, Cd, Ga, In, Ge, Sn or Sb, HSE06's gap was nearly always narrower than the measured one, by 0.55 eV on average.", "Coordinates of k are in the reciprocal axes of the conventional cell.", "The remaining notes are on the crystal's structure and ground state.", "The gap of a halide in r²SCAN+rVV10 is typically 25 to 35% too narrow, by our tests."], "values": {"refractive_index_at_long_wavelengths": 1.94, "electronic_permittivity": 3.76, "refractive_index_at_589_nm": 2.12, "refractive_index_at_589_nm_by_polarisation": {"at 36° from c": 1.76, "at 51° from a": 2.2, "along b": 2.34}, "birefringence_at_long_wavelengths": 0.366, "birefringence_at_589_nm": 0.586, "abbe_number": 6.0, "onset_of_direct_absorption_at_1_per_μm_eV": 3.23, "onset_above_band_gap_eV": 0.34, "onset_of_direct_absorption_at_10_per_μm_eV": 3.25, "direct_absorption_at_589_nm_per_μm": 0, "efficiency_of_an_ideal_solar_cell_0.5_μm_thick_by_direct_absorption_percent": 2.3}, "structure": {"cell": {"a": 9.688, "b": 3.886, "c": 8.736, "beta": 105.75}, "sites": [["Mg", "4i", 0.1296, 0, 0.4344], ["In", "4i", 0.3538, 0, 0.15], ["F", "4i", 0.0815, 0, 0.6466], ["F", "4i", 0.1574, 0, 0.2267], ["F", "4i", 0.3429, 0, 0.5394]], "relaxed_in": "r²SCAN+rVV10", "starting_structure": "a calculated one from the Alexandria database"}, "ground_state": {"method": "r²SCAN+rVV10", "program": "dft", "energy_above_hull_meV_per_atom": 94, "magnetic_order": "none"}, "notes_on_the_results": {"notes": ["Every transition is moved up by 0.45 eV, which makes the least direct gap 3.23 eV, as in HSE06. The band gap in HSE06 is 2.89 eV, and without phonons nothing is absorbed between the two.", "The transition across r²SCAN+rVV10's least direct gap, at a point near k = (0.02, 0.39, 0.46), is allowed: its Kane energy 2|p|²/m is 3.11 eV, as a mean over polarisations.", "Some polarisation reaches 1 per μm at 3.23 eV, and at 3.78 eV all of them do, a spread of 0.55 eV. The first polarisation lies along b and the last at 29° from c, 90° apart.", "Up to 10 eV, the mean ε₂, smoothed, has peaks of 7.0 at 3.4 eV, 9.1 at 4.1 eV, 1.3 at 5.7 eV and 2.5 at 6.7 eV.", "Sunlight (AM1.5G) offers 2.5 mA/cm² above the band gap of 2.89 eV, of which a film 500 nm thick on a mirror, with no reflection at its front, absorbs 1.0 by direct transitions. With only the radiative loss of a perfect absorber with that gap, a film's efficiency would be 2.3%. With so indirect a gap a real film also absorbs with a phonon's help, as silicon does, and could be far more efficient."]}, "run_times": {"this_property": ["HSE06 single point with band energies (10 atoms, 60 k-points, bands at 6 k-points): 24 s on 16 vCPUs (AMD EPYC).", "r²SCAN+rVV10 single point with independent-particle optics, 2 runs (10 atoms, 98 k-points): 21 s (1 k-point for the optics, 18 empty bands) and 7.0 min (34 empty bands) on 4 vCPUs (AMD EPYC).", "Together these used 36 vCPU-minutes."]}}